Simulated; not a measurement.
{"formula": "Ba3NiSb2O9", "space_group": "P6_3/mmc", "property": "orbital make-up of the electronic states", "method": {"name": "r²SCAN+U (U = 2.4 eV on Ni), with Löwdin's projections of the states", "program": "our DFT code", "known_error": "In our tests on eleven compounds of Cr to Ni, VASP's U, which acts on other orbitals than our DFT code's, gave the d states 1 to 9 points more of the valence edge, in one made the lowest empty state another band's, and moved the d states' centre up by up to 0.4 eV and the anion's p down by up to 0.6 in the five where those were compared, while another choice of orbitals often changes a share by 10 to 60% of itself."}, "notes": ["Our DFT code projects the states on free atoms' orbitals, made orthogonal by Löwdin's method, and our own script averages over energy, so counts and shares are approximate.", "A shell's centre is the mean energy of the middle 80% of its filled states, over all its element's atoms, and its marks are the means around their 10% and 90% points. Its count includes its share of the bonds, so a formally empty shell has one too.", "What a shell has below the lowest energy that is counted, as in the 2s bands of N, O and F, is left out, so its count can be short.", "Energies are from the valence-band top, and states are counted down to −12 eV, or −17 for Ba 5p and Sb 5s. A shell may have gaps between its marks, so its centre is a mean and needn't be a level. Weight in a distant band can pull a mark far out, and the centre too.", "The U lowers the filled states of the shell that it acts on and raises the empty ones, so these figures depend on its size.", "The shares of the highest filled and the lowest empty state are means over any states that are degenerate with them. Those within 0.3 eV can differ, since a flatter band nearby can outweigh that state.", "The empty d shell of Ba is projected on for the shares, and not for the counts.", "The d shell of Ba is wide enough to take in part of the neighbours' states, so its weight in the filled states can be too high.", "These states are calculated without spin–orbit coupling, which would split Ba 5p and Sb 5p.", "The remaining notes are on the crystal's structure and ground state.", "In our tests on oxides of divalent Mn or Ni, the gap in r²SCAN with a U was mostly too narrow, by up to 1.8 eV.", "r²SCAN+U can choose the wrong magnetic order, or give one to a crystal that really has none."], "caution": "Some of these results are doubtful; see the notes after them.", "values": {"filled_shells": {"Ba 5p": {"electrons_per_atom": 5.9, "centre_eV": -10.45, "lower_mark_eV": -10.7, "upper_mark_eV": -9.6}, "Ni 3d": {"electrons_per_atom": 8.2, "centre_eV": -2.29, "lower_mark_eV": -4.5, "upper_mark_eV": -0.4}, "Sb 5s": {"electrons_per_atom": 0.7, "centre_eV": -7.59, "lower_mark_eV": -8.1, "upper_mark_eV": -6.4}, "Sb 5p": {"electrons_per_atom": 1.1, "centre_eV": -4.21, "lower_mark_eV": -5.5, "upper_mark_eV": -2.3}, "O 2p": {"electrons_per_atom": 5.2, "centre_eV": -1.83, "lower_mark_eV": -5.1, "upper_mark_eV": -0.4}}, "shares_within_0.3_eV_of_the_valence_band_top_percent": {"O 2p": 80, "Ni 3d": 16, "Ba 5d": 2, "the rest": 2}, "shares_within_0.3_eV_of_the_conduction_band_bottom_percent": {"Sb 5s": 26, "O 2p": 22, "Ni 3d": 3, "Ba 5d": 1, "the rest": 47}, "shares_of_the_highest_filled_state_percent": {"O 2p": 80, "Ni 3d": 17, "the rest": 3}, "shares_of_the_lowest_empty_state_percent": {"Sb 5s": 26, "O 2p": 19, "Ba 5d": 1, "the rest": 54}}, "structure": {"cell": {"a": 5.85, "c": 14.449}, "sites": [["Ba", "2b", 0, 0, 0.25], ["Ba", "4f", "1/3", "2/3", 0.0876], ["Ni", "2a", 0, 0, 0], ["Sb", "4f", "1/3", "2/3", 0.6513], ["O", "6h", 0.5183, 0.0366, 0.25], ["O", "12k", 0.1689, 0.3378, 0.5838]], "relaxed_in": "r²SCAN+U (U = 2.4 eV on Ni)", "starting_structure": "a calculated one from the Materials Project"}, "ground_state": {"method": "r²SCAN+U", "program": "our DFT code", "energy_above_hull_meV_per_atom": 0, "magnetic_order": "antiferromagnetic"}, "notes_on_the_results": {"notes": ["The highest energy at which Ba 5p holds most of the states is −10.13 eV, and the next band begins 1.80 eV above that.", "The rest of the states lies in shells that aren't named, such as most elements' outer s, or in no orbital, as between the atoms. At the conduction-band bottom it is so large that the named shells are a poor description. Most metals' empty p shells aren't projected on, so their neighbours' counts and shares take in part of that weight.", "The remaining notes are on the crystal's structure and ground state.", "A non-collinear magnetic order, of which none was calculated, is likely to be lower."]}, "run_times": {"this_property": ["Our DFT code, r²SCAN+U single point with density of states, 2 runs (60 atoms, 45 k-points, 240-point k-mesh for the density of states, spin-polarised): 9.4 to 11 min each on 16 vCPUs.", "Of these, the runs added for the analysis of the shells (methods run: r²SCAN+U) used 2.9 vCPU-hours.", "Of these, the runs added for the analysis of the band edges (methods run: r²SCAN+U) used 2.5 vCPU-hours.", "A calculation may also rest on runs that weren't added for it."]}}